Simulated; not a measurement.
{"material": "amorphous Al₈₅La₁₅ oxide", "nominal_atomic_percent": {"Al": 34.0, "La": 6.0, "O": 60.0}, "how_its_cells_were_made": "The learned potential PET-MAD-S 1.6 cooled 6 melts of about 100 atoms (starting temperature 3100 to 3700 K) at 68 to 81 K/ps, with its pressure corrected to DFT's, to 45% of their starting temperature, and then to 300 K in a few ps. VASP, in r²SCAN+rVV10 without spin, then relaxed each glass's atoms and volume at 0 K. Springs kept the hot anions from pairing. So fast a quench leaves more disorder than a real glass has, and the composition may really crystallise or unmix.", "cell": "Number 4 of 6. One cell's values scatter about the glass's.", "atoms_in_the_cell": {"Al": 34, "La": 6, "O": 60}, "structure": {"method": "A learned potential's quench, last relaxed in r²SCAN+rVV10 by our DFT code.", "cubic_cell_side_angstrom": 10.493, "positions_angstrom": {"Al": [[3.98, 1.88, 2.42], [0.83, 3.38, 10.17], [5.58, 1.54, 9.54], [4.96, 7.79, 1.93], [5.42, 4.19, 7.77], [9.0, 9.21, 2.98], [8.58, 9.41, 6.08], [5.59, 4.77, 1.89], [3.78, 3.93, 10.33], [9.09, 6.7, 8.69], [7.01, 5.18, 4.11], [1.55, 4.05, 2.31], [2.9, 2.6, 7.75], [10.08, 1.05, 1.18], [0.42, 9.78, 9.13], [3.73, 0.69, 5.39], [10.25, 7.22, 5.37], [0.9, 10.04, 6.11], [4.51, 3.62, 4.79], [9.15, 4.5, 6.26], [7.01, 6.78, 6.99], [5.72, 6.74, 9.52], [3.1, 8.5, 10.14], [6.4, 10.47, 3.61], [2.66, 7.68, 6.31], [0.2, 2.17, 7.72], [3.2, 6.1, 3.63], [1.8, 5.92, 8.73], [4.84, 9.15, 7.77], [6.06, 8.29, 4.91], [2.46, 1.12, 0.13], [1.47, 4.26, 5.34], [7.71, 6.88, 1.25], [7.07, 1.58, 1.7]], "La": [[1.94, 9.34, 3.06], [0.31, 6.62, 0.87], [7.79, 9.57, 9.76], [6.65, 1.46, 6.57], [9.46, 2.02, 4.12], [8.09, 3.71, 10.25]], "O": [[1.98, 7.26, 9.85], [4.56, 8.11, 9.21], [10.18, 7.97, 3.77], [3.32, 3.53, 1.77], [5.6, 8.69, 3.25], [8.05, 10.31, 7.45], [7.29, 1.44, 4.4], [2.08, 9.96, 9.92], [3.93, 1.55, 6.87], [8.35, 4.31, 4.72], [3.13, 4.74, 4.82], [5.58, 3.67, 6.14], [5.11, 5.2, 0.07], [2.56, 6.21, 7.22], [9.45, 2.76, 6.54], [0.97, 8.27, 6.16], [3.3, 9.16, 6.99], [7.72, 10.38, 2.31], [5.62, 4.2, 3.61], [5.51, 0.09, 8.56], [6.59, 6.54, 5.15], [9.96, 2.91, 9.15], [3.09, 7.56, 4.58], [7.19, 5.69, 2.39], [9.87, 10.36, 5.31], [7.0, 1.17, 10.47], [1.05, 2.02, 0.88], [6.39, 3.27, 1.3], [5.7, 5.86, 7.95], [1.84, 2.09, 9.06], [0.08, 5.72, 8.87], [7.35, 7.45, 8.73], [8.84, 7.67, 6.4], [8.85, 8.11, 1.55], [4.08, 2.02, 10.34], [0.19, 4.32, 1.12], [8.28, 5.43, 7.47], [9.86, 0.18, 10.21], [0.98, 3.4, 3.86], [2.15, 4.61, 10.0], [3.46, 8.44, 1.35], [3.89, 3.84, 8.47], [0.14, 5.46, 5.67], [10.36, 10.42, 2.53], [3.85, 2.09, 4.21], [5.25, 10.33, 5.1], [1.53, 3.13, 6.74], [0.55, 0.34, 7.65], [6.2, 7.58, 0.65], [8.82, 2.19, 1.68], [5.52, 1.05, 2.42], [5.96, 8.31, 6.69], [6.34, 2.91, 8.63], [4.55, 6.19, 2.52], [9.91, 8.32, 9.09], [7.63, 9.19, 4.57], [8.54, 6.03, 10.44], [2.89, 0.63, 1.84], [2.12, 0.12, 4.99], [1.79, 5.8, 2.64]]}}, "density": {"method": "The volume that VASP's r²SCAN+rVV10 gave after the learned potential's quench.", "known_error": "It was 4% from the measured density (root mean square) in 45 oxide glasses and dense films.", "g_per_cm3": 3.9}, "thermal_conductivity": {"method": "Calculated by the harmonic theory of Allen and Feldman, in r²SCAN+rVV10 without spin, by our plane-wave PAW DFT code. That relaxed the cell's atoms again at its volume, to 0.003 eV/Å, and found its force constants by perturbation theory, at 500 eV and Γ. They were interpolated to 4×4×4 wavevectors, with the long-ranged forces of the Born charges. A mode's diffusivity sums its couplings to the others by the heat flux, and we gave that sum's delta function a Gaussian's standard deviation of 1.4 meV, which is four spacings of the lower half of the modes. The modes have Bose–Einstein statistics, and the structure is frozen at every temperature. Anharmonicity, the long free paths of sound waves, any electrons' heat and a film's interfaces are left out.", "known_error": "It usually reads low, and it failed its check on films. For about 55 bulk oxide glasses at room temperature, it gave a median 0.8 of the measured value, and 0.65 to 1.1 for eight in ten. About a quarter of those were measured as diffusivities, which we multiplied by our own heat capacities. For 19 oxide and nitride films the median was 0.8 too, but that range was 0.5 to 1.6, and it predicted the changes between one laboratory's films no better than assuming none. In–Zn and In–Ga–Zn oxides read 0.45 to 0.75, and no oxide of Hf or Zr could be checked. Other temperatures are nearly unchecked, and the cold values can be much lower still, as Si₃N₄'s was at 100 K.", "at_300_k_w_per_m_k": 1.23, "along_x_y_and_z_at_300_k_w_per_m_k": [1.15, 1.22, 1.3], "by_temperature_w_per_m_k": {"100 K": 0.471, "150 K": 0.746, "200 K": 0.958, "250 K": 1.11, "300 K": 1.23, "400 K": 1.37, "500 K": 1.45, "600 K": 1.5}}, "dielectric_response": {"method": "Perturbation theory in r²SCAN+rVV10 by our DFT code, on a shifted 2×2×2 mesh, with the ions' part from the harmonic modes at Γ. One soft mode can dominate that part in a cell.", "known_error": "These weren't themselves checked against measurements. In 356 oxide cells both constants were a median 2% above those of a method in VASP, whose static constant erred by about 25% against measured oxides. That one was 1.6 to 1.8 times too high for five of nine films with much La or Zr, and only 0.4 to 0.6 of the four highest measured constants, those of Nb₂O₅, SrTa₂O₆, LaLuO₃ and a bismuth borate.", "electronic_dielectric_constant": 3.11, "static_dielectric_constant": 11.2, "mean_born_charges_e": {"Al": 2.77, "La": 3.94, "O": -1.97}}, "run_times": ["r²SCAN+rVV10 relaxation, perturbation theory with a field and Allen–Feldman sums in our DFT code (100 atoms): 333 s on 16 vCPUs (AMD EPYC)."]}